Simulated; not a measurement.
{"title": "SF₆ breaking its S–F bond, on bare monoclinic HfO₂(-111)", "sort": "an etchant's dissociation", "process": "chemical etching, by neutral molecules or atoms in a vacuum, with no ions, light or solvent", "equation": "the surface + SF₆(g) → 3 F (each on 1 Hf) + SF₃ (near the surface, with no covalent bond to it), where the SF₃ is held as a cation, with a Bader charge of +0.7", "notation": "A star marks an atom that is bound to the rest of the solid, a dot a dangling bond, and (g) one molecule or atom in the gas.", "surface": "bare monoclinic HfO₂(-111).", "molecules": ["SF₆, sulfur hexafluoride"], "series": [{"series": "A molecule breaks one of its bonds on a bare surface (the surface: bare monoclinic HfO₂(-111))", "what_changes": "the etchant", "here": "SF₆"}, {"series": "A molecule breaks one of its bonds on a bare surface (the etchant: SF₆)", "what_changes": "the surface and its site", "here": "bare monoclinic HfO₂(-111)"}], "method": {"slab": "The slab was cut from the bulk crystal, with 3 trilayers, of which the lowest is held. Its back is bare and relaxed. For this record DFT relaxed all but the 36 held atoms of the slab's 108 (Hf₃₆O₇₂), in a periodic cell of 11.87 by 12.09 Å at 114° (1.31 nm²) that is 25 Å high.", "dft": "Plane-wave PAW DFT, with a cutoff of 570 eV (around which the plane waves fade out), the Γ point alone, Gaussian smearing of 0.01 eV and a dipole correction. Each gas is one molecule in a box, at the same cutoff. Structures were converged on r²SCAN+rVV10's own forces, to 0.03 eV/Å unless a doubt says otherwise, by our optimiser, in which a learned potential only chooses the next point. Each energy is then a single point with a search for lower electronic states, magnetic ones included. The values in HSE06-D3(BJ), rev-vdW-DF2 and RPBE are such single points on r²SCAN+rVV10's structures, and not those methods' own minima or saddles. RPBE has no dispersion term, so can put a state that dispersion binds, as it does a large adsorbed molecule, far too high.", "search": "Paths were searched with the potential PET-MAD (PET-MAD-S 1.6, learned from r²SCAN without spin), with D3(BJ) added. From 15 choices of reacting atoms it relaxed 112 poses with the bonds half made, tried to climb from 19 of them to saddles, and drove the bonds from 10 other starts, and found 13 paths, repeats included. 3 of the lowest paths were then tried in DFT. The record gives one that runs downhill from the gas if there is one, and otherwise the lowest, preferring those without side reactions. Each saddle has a negative curvature in DFT, and was followed down on both sides. A lower path, or another reaction altogether, may exist. Any barrier between the gas and the path's start wasn't searched for in DFT. Beside those counts, a second search from 35 new starts, with another learned potential, offered DFT no further path. The lowest product was sought from poses of the whole gas, and then by 658 relaxations in another learned potential, with the fragments set down at random sites or as in like cases' products. DFT relaxed 3 of the forms that those searches gave. The times that are listed leave out those searches' runs on the potentials.", "zero_point_terms": "They are harmonic, from the vibrations of 15 atoms at and around the reacting bonds, with all the others held.", "warnings": "The optimiser's points go through the program's interface for dynamics, which can warn of a trajectory's energy whenever the search jumps to an unrelated structure. A real change of electronic state at a given structure shows against its single point, and is then listed as a doubt."}, "known_errors": ["This sort of step hasn't been checked against measurements. Where 17 saddles from the same search were set against experiments, mostly for small molecules on silicon and metals, r²SCAN+rVV10's energy from the gas was off by 0.38 eV on average (70% of their mean size), and too low in 16.", "In a random 44 steps with a whole barrier, a harder search from another seed moved that by a mean 0.04 eV (3%), and lowered no highest saddle by over 0.05 eV, but in two it found only a barrier 0.3 or 0.5 eV (5 or 48%) higher. Of eight with a partial or stray path, it lowered one by 1.05 eV (75% of those barriers' mean). Of 11 with no barrier, it gave a saddle in one. ", "Energies are electronic ones, extrapolated to no smearing, with no zero-point, thermal or entropy terms and no spin–orbit coupling. They hold for this slab and coverage, and the slab's size wasn't varied for this case.", "The usual search tries only some starts, at nearby pairs of sites, so for a dissociation it can miss a much easier route, such as an attack from another side or by a farther atom."], "doubts": ["Some of these results are doubtful; see the notes after them."], "reacting_bonds": {"mechanism_searched": "One S–F bond parts. The halves were drawn towards open atoms of the surface, but are free to end anywhere, or to part further.", "site_and_mechanism": "with F drawn to Hf and S to O", "bonds_to_break": ["F110–S109"], "pairs_that_the_search_drew_together": ["Hf97–F110", "O107–S109"]}, "outcome": "One saddle was found on the path. The lowest product found with no other bond of the gas parted, no halogen in an anion's site and no new bond between anions is F (on 3 Hf) + SF₅ (on 1 Hf and 1 O). DFT also met a lower product, in which F110 has taken O107's site, for a reaction energy of -2.95 eV in r²SCAN+rVV10.", "values": [{"quantity": "barrier", "definition": "The energy of the saddle less that of the adsorbed complex. The path itself starts 0.06 eV above the latter, and no barrier between those two was calculated.", "eV": null, "withheld_because": ["The single point of the saddle, whose energy is the one used, lies 0.31 eV below the run that made its structure, so the two are probably in different electronic states."]}, {"quantity": "saddle's energy from the gas", "definition": "The energy of the saddle less that of the reactants apart. It's negative where the saddle lies below the gas's level.", "eV": null, "withheld_because": ["The single point of the saddle, whose energy is the one used, lies 0.31 eV below the run that made its structure, so the two are probably in different electronic states."]}, {"quantity": "reverse barrier", "definition": "The energy of the saddle less that of the path's end.", "eV": null, "withheld_because": ["The single point of the saddle, whose energy is the one used, lies 0.31 eV below the run that made its structure, so the two are probably in different electronic states."]}, {"quantity": "largest rise", "definition": "Each method's own largest rise from one state to a later one, between the reactants and the products, among the states that it calculated. In r²SCAN+rVV10 it's from the adsorbed complex to the saddle.", "eV": null, "withheld_because": ["The single point of the saddle, whose energy is the one used, lies 0.31 eV below the run that made its structure, so the two are probably in different electronic states."]}, {"quantity": "adsorption energy", "definition": "The energy of the adsorbed complex less that of the reactants apart. It's negative where the gas binds, before it reacts. Only places near the reacting sites were searched.", "eV": {"r²SCAN+rVV10": -0.45, "HSE06-D3(BJ)": -0.39, "rev-vdW-DF2": -0.28, "RPBE": 0.32}, "agreement": "The slab's 3 methods with dispersion agree on the sign, and span 0.17 eV, or 38% of r²SCAN+rVV10's value. RPBE, without dispersion, has the opposite sign to r²SCAN+rVV10.", "zero_point_term_to_add_eV": {"r²SCAN+rVV10": 0.01}}, {"quantity": "reaction energy", "definition": "The energy of the path's end less that of the reactants apart. It's negative where the step releases energy. The product is the minimum in which this path ends, and may not be the lowest.", "eV": {"r²SCAN+rVV10": -0.82, "HSE06-D3(BJ)": -0.39, "rev-vdW-DF2": -0.69, "RPBE": 0.1}, "agreement": "The slab's 3 methods with dispersion agree on the sign, and span 0.43 eV, or 52% of r²SCAN+rVV10's value. RPBE, without dispersion, has the opposite sign to r²SCAN+rVV10.", "zero_point_term_to_add_eV": {"r²SCAN+rVV10": -0.14}}, {"quantity": "reaction energy to the lowest product found", "definition": "The energy of the same bond's splitting, to the lowest product of a separate search over sites and conformers, which a learned potential proposed and DFT relaxed. No path to that product was calculated. This case's series take this value. In it S109 is bonded to O107, F114, F115, F113, F112, F111 and Hf97; F110 is bonded to Hf90, Hf97 and Hf82.", "eV": {"r²SCAN+rVV10": -2.8, "HSE06-D3(BJ)": -2.63, "rev-vdW-DF2": -2.43, "RPBE": -1.31}, "agreement": "The slab's 3 methods with dispersion agree on the sign, and span 0.37 eV, or 13% of r²SCAN+rVV10's value. RPBE, without dispersion, has the same sign as r²SCAN+rVV10."}], "notes": ["No rate is given, since the barrier or the vibrations that were calculated don't support one.", "HSE06-D3(BJ)'s values are less sure, since the program warned of the saddle (gap may close).", "rev-vdW-DF2's values are less sure, since the program warned of the saddle and the path's end (unconfirmed state, changed order).", "RPBE's values are less sure, since the program warned of the saddle and the path's end (unconfirmed state, changed order)."], "states": {"about": "All of these are r²SCAN+rVV10's, unless a key names another method. An atom's number is its place in the cell, and a bonded neighbour is any atom within about 1.3 times the sum of the covalent radii, which at a saddle can be a mere contact. Energies count from the surface before the step, with any arriving gas far away. An imaginary wavenumber is from DFT's curvature along a direction that the optimiser's model gave, so its size is a lower limit. Atoms' moments are Hirshfeld's. A slab's gap and edges are those of the whole thin slab at its k-points, surface states and underside included, so they aren't the material's own. Where a molecule has no bound empty level, its LUMO is a state of its box. The dipole is the whole cell's, and is positive where its positive end is on top.", "in_order": [{"state": "the surface before the step", "is": "a minimum", "bonded_neighbours_Å": {"Hf97": "O107 1.97, O73 1.99, O94 2.11, O76 2.24, O100 2.26, O103 2.26", "O107": "Hf83 1.97, Hf97 1.97"}, "bader_charges_e": {"Hf97": 2.69, "O107": -1.25}, "gap_eV": {"r²SCAN+rVV10": 4.56, "HSE06-D3(BJ)": 5.67}, "band_edges_from_the_vacuum_eV": {"r²SCAN+rVV10": {"highest_filled": -6.86, "lowest_empty": -2.3}, "HSE06-D3(BJ)": {"highest_filled": -7.54, "lowest_empty": -1.87}}, "dipole_e_Å": 0.0}, {"state": "the arriving gas", "is": "a molecule of SF₆", "lengths_Å": {"F110–S109": 1.57}, "bonded_neighbours_Å": {"S109": "F111 1.57, F115 1.57, F113 1.57, F114 1.57, F110 1.57, F112 1.57", "F110": "S109 1.57"}, "bader_charges_e": {"S109": 4.15, "F110": -0.69}, "homo_lumo_gap_eV": {"r²SCAN+rVV10": 8.23, "HSE06-D3(BJ)": 10.01}}, {"state": "the adsorbed complex", "is": "a minimum off the path, the lowest that was found with the gas whole, which may lie at another site", "energy_eV": -0.45, "lengths_Å": {"F110–S109": 1.6, "F110–Hf91": 2.63, "F111–Hf89": 2.87}, "bonded_neighbours_Å": {"Hf89": "O94 2.05, O68 2.09, O78 2.11, O80 2.11, O102 2.12, O87 2.13", "Hf91": "O70 2.01, O103 2.08, O87 2.09, O94 2.15, O79 2.22, O101 2.23, F110 2.63", "S109": "F113 1.56, F115 1.56, F114 1.56, F112 1.57, F111 1.60, F110 1.60", "F110": "S109 1.60, Hf91 2.63", "F111": "S109 1.60"}, "bader_charges_e": {"Hf89": 2.7, "Hf91": 2.71, "S109": 4.14, "F110": -0.71, "F111": -0.71, "sum over the atoms from the gas": -0.03}, "gap_eV": {"r²SCAN+rVV10": 3.4, "HSE06-D3(BJ)": 4.62}, "dipole_e_Å": 0.25, "other_bonds_since_the_reactants": "Hf91–F110 formed"}, {"state": "the path's start", "is": "a minimum", "energy_eV": -0.39, "lengths_Å": {"F110–S109": 1.58, "Hf97–F110": 3.27, "O107–S109": 5.14}, "other_bonds_since_the_reactants": "Hf90–F112 formed"}, {"state": "the saddle", "is": "a saddle", "lengths_Å": {"F110–S109": 1.88, "Hf97–F110": 2.29, "O107–S109": 4.06}, "imaginary_wavenumber_per_cm": 306, "bonded_neighbours_Å": {"Hf97": "O107 1.98, O73 2.04, O94 2.13, O100 2.16, O103 2.27, O76 2.30, F110 2.29", "O107": "Hf83 1.96, Hf97 1.98", "S109": "F113 1.56, F115 1.56, F114 1.57, F111 1.84, F110 1.88, F112 1.91", "F110": "S109 1.88, Hf97 2.29"}, "bader_charges_e": {"Hf97": 2.74, "O107": -1.18, "S109": 3.06, "F110": -0.62, "sum over the atoms from the gas": -0.81}, "moments_muB": {"cell": 0.0, "S109": -0.29, "O106": 0.23, "O108": 0.21, "F110": -0.17}, "gap_eV": {"r²SCAN+rVV10": 0.07, "HSE06-D3(BJ)": 0.28}, "dipole_e_Å": -0.06, "other_bonds_since_the_reactants": "Hf90–F112 and Hf93–F111 formed"}, {"state": "the path's end", "is": "a minimum", "energy_eV": -0.82, "lengths_Å": {"F110–S109": 2.25, "Hf97–F110": 2.02, "O107–S109": 3.85}, "bonded_neighbours_Å": {"Hf97": "F110 2.02, O94 2.10, O73 2.13, O100 2.14, O107 2.17, O76 2.21, O103 2.21", "O107": "Hf83 2.11, Hf97 2.17", "S109": "F114 1.55, F113 1.55, F115 1.56", "F110": "Hf97 2.02"}, "bader_charges_e": {"Hf97": 2.77, "O107": -0.77, "S109": 2.76, "F110": -0.71, "sum over the atoms from the gas": -1.45}, "moments_muB": {"cell": 2.0, "O107": 0.81, "O106": 0.79}, "gap_eV": {"r²SCAN+rVV10": 1.01, "HSE06-D3(BJ)": 2.29}, "dipole_e_Å": -0.11, "other_bonds_since_the_reactants": "Hf90–F112 and Hf93–F111 formed, and S109–F111 and S109–F112 parted"}]}, "structures": {"about": "Positions in Å of the reacting groups and the atoms that hold them, with the vacuum along +z. The minima and saddles are r²SCAN+rVV10's. The slab is periodic in its plane, so two bonded atoms may be printed a cell apart.", "the path's start": "O73 0.40 10.07 12.28; O76 -2.40 10.92 12.63; Hf83 2.07 9.13 13.35; Hf90 -3.60 9.35 13.35; Hf93 -1.14 6.89 13.61; O94 0.75 12.50 13.82; Hf97 -0.53 10.82 13.87; O100 -1.71 8.93 14.19; O103 -1.67 12.72 14.32; O107 0.99 9.96 14.78; S109 -3.51 10.02 17.28; F110 -2.71 10.98 16.30; F111 -2.25 9.10 17.39; F112 -4.00 9.16 16.01; F113 -3.03 10.86 18.50; F114 -4.77 10.93 17.12; F115 -4.31 9.05 18.22", "the saddle": "O73 0.44 10.11 12.28; O76 -2.43 10.98 12.64; Hf83 2.08 9.13 13.32; Hf90 -3.57 9.36 13.36; Hf93 -1.13 6.89 13.66; O94 0.76 12.51 13.83; Hf97 -0.53 10.82 13.92; O100 -1.57 8.93 13.82; O103 -1.67 12.74 14.31; O107 1.05 9.97 14.76; S109 -2.28 8.92 16.83; F110 -1.44 10.37 15.97; F111 -1.41 7.56 15.96; F112 -3.67 8.99 15.52; F113 -1.11 8.91 17.86; F114 -3.07 10.03 17.62; F115 -3.08 7.79 17.55", "the path's end": "O73 0.45 10.05 12.32; O76 -2.43 10.95 12.68; Hf83 2.15 9.05 13.19; Hf90 -3.60 9.35 13.51; Hf93 -1.12 6.91 13.83; O94 0.79 12.43 13.92; Hf97 -0.62 10.87 13.95; O100 -1.54 8.94 13.97; O103 -1.69 12.79 14.22; O107 1.14 9.95 14.82; S109 -1.94 8.94 16.89; F110 -1.13 10.79 15.91; F111 -0.95 7.05 15.82; F112 -3.78 9.29 15.50; F113 -0.67 8.88 17.79; F114 -2.65 10.03 17.74; F115 -2.69 7.78 17.62"}, "notes_on_the_results": {"doubts": ["By the path's end, S109–F111 and S109–F112 parted too. The search didn't ask for that, and the energies include it.", "A lower electronic state turned up at the path's end, and was relaxed there. The path itself was followed in a higher one.", "The total spin changes between the saddle and the path's end. The crossing between the spin states wasn't calculated, and may lie higher or slow the step."]}, "run_times": ["search for the step's paths with the learned potential PET-MAD and D3(BJ) (115 atoms): 1,875 s on 16 vCPUs (AMD EPYC).", "starts for a second search with the learned potential PET-MAD and D3(BJ) (115 atoms): 483 s on 8 vCPUs (AMD EPYC).", "searches for saddles and their ends with a learned potential, and not DFT (115 atoms): 96 s on one shared H100.", "r²SCAN+rVV10 relaxation, with the learned potential PET-MAD choosing the steps, 9 runs (108 to 115 atoms): 39 to 677 s each on 16 vCPUs (AMD EPYC, AMD EPYC 9755, Intel Xeon, Intel Xeon 6975P-C).", "r²SCAN+rVV10 single point, with a search for lower electronic states, 12 runs (108 to 115 atoms): 88 to 805 s each on 16 vCPUs (AMD EPYC, Intel Xeon, Intel Xeon 6975P-C).", "r²SCAN+rVV10 relaxation of a molecule in the DFT code, with the learned potential PET-MAD choosing the steps (7 atoms): 19 s on 8 vCPUs (AMD EPYC).", "r²SCAN+rVV10 single point of a molecule in the DFT code, with a search for lower electronic states (7 atoms): 17 s on 8 vCPUs (AMD EPYC).", "r²SCAN+rVV10 search for saddles and their ends in the DFT code, with the learned potential PET-MAD choosing the steps, 2 runs (115 atoms): 3,077 to 30,462 s each on 16 vCPUs (AMD EPYC).", "rev-vdW-DF2 single point, with a search for lower electronic states, 2 runs (108 to 115 atoms): 75 to 91 s each on 16 vCPUs (AMD EPYC, Intel Xeon 6975P-C).", "RPBE single point, with a search for lower electronic states, 2 runs (108 to 115 atoms): 61 to 67 s each on 16 vCPUs (Intel Xeon, Intel Xeon 6975P-C).", "HSE06-D3(BJ) single point, with a search for lower electronic states, 2 runs (108 to 115 atoms): 20 to 23 s each on one H100.", "ωB97M-V single point, with a search for lower electronic states (115 atoms): 63 s on one H100.", "rev-vdW-DF2 single point of a molecule in the DFT code, with a search for lower electronic states (7 atoms): 13 s on 8 vCPUs (AMD EPYC).", "RPBE single point of a molecule in the DFT code, with a search for lower electronic states (7 atoms): 8 s on 8 vCPUs (AMD EPYC).", "HSE06-D3(BJ) single point of a molecule in the DFT code, with a search for lower electronic states (7 atoms): 31 s on 8 vCPUs (AMD EPYC).", "rev-vdW-DF2 single points on 3 structures in the DFT code, with a search for lower electronic states (115 atoms): 704 s on 16 vCPUs (AMD EPYC).", "RPBE single points on 3 structures in the DFT code, with a search for lower electronic states (115 atoms): 614 s on 16 vCPUs (AMD EPYC).", "HSE06-D3(BJ) single points on 3 structures in the DFT code, with a search for lower electronic states (115 atoms): 71 s on one H200.", "r²SCAN+rVV10 force constants by finite differences in the DFT code, 4 runs (108 to 115 atoms): 548 to 3,910 s each on 16 vCPUs (AMD EPYC, Intel Xeon).", "r²SCAN+rVV10 force constants by finite differences in the DFT code (7 atoms): 94 s on 8 vCPUs (AMD EPYC)."]}